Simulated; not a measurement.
{"formula": "Sr3Cu2As4", "space_group": "C2/m", "property": "Bader charges", "method": {"name": "r²SCAN, with Bader's analysis of the density", "program": "our DFT code", "known_error": "In our tests on over 100 crystals, our DFT code's and VASP's mean charges of an element differed by 0.01 e in the median, and by about 0.3 e at most, in perchlorates, where our DFT code's match a calculation with all the electrons."}, "notes": ["Sites are numbered by element in the order of the structure's list, and are given only where an element's atoms differ by 0.05 e or more.", "A Bader charge is not an oxidation state: in a salt it's usually smaller, and in an alloy it also counts how the atoms share the space.", "Our own script averages the atoms' charges, and gives any maximum of the density on a bond between two like atoms of a non-metal or metalloid to those atoms.", "Electrons between the atoms, as in an electride, count as an atom's unless the density has a maximum there."], "caution": "The crystal's structure or ground state is in some doubt; see the notes after the results.", "structure": {"cell": {"a": 11.717, "b": 4.253, "c": 8.829, "beta": 102.44}, "sites": [["Sr", "2a", 0, 0, 0], ["Sr", "4i", 0.3562, 0, 0.34], ["Cu", "4i", 0.3713, 0, 0.7253], ["As", "4i", 0.0831, 0, 0.3623], ["As", "4i", 0.2833, 0, 0.9416]], "relaxed_in": "r²SCAN", "starting_structure": "a calculated one from the Alexandria database"}, "values": {"mean_charges_e": {"Sr": 1.44, "Cu": -0.09, "As": -1.03}, "charges_of_unlike_sites_e": {"As1": -1.27, "As2": -0.79}, "mean_basin_volumes_Å3": {"Sr": 19.5, "Cu": 18.0, "As": 30.1}}, "ground_state": {"method": "r²SCAN", "program": "our DFT code", "energy_above_hull_meV_per_atom": 45, "magnetic_order": "none"}, "notes_on_the_results": {"notes": ["The remaining notes are on the crystal's structure and ground state.", "The ground state's bands, in r²SCAN, touch or overlap only slightly, and that functional can close a real gap."]}, "run_times": {"this_property": ["Our DFT code, r²SCAN single point with Bader charges (9 atoms, 480 k-points): 16 s on 16 vCPUs (AMD EPYC)."]}}